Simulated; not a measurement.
{"formula": "Ca4Sb2N", "space_group": "I4/mmm", "property": "orbital make-up of the electronic states", "method": {"name": "r²SCAN+rVV10, with Löwdin's projections of the states", "program": "our DFT code", "known_error": "In our tests on 61 crystals, our DFT code and VASP agreed within 0.05 eV on a centre and 1 point on a share nine times in ten, but another choice of orbitals often changes a share by 10 to 60% of itself, and typically moves a centre by 0.1 eV, or by 0.3 for an early metal's d and 0.7 for a metal's p."}, "notes": ["Our DFT code projects the states on free atoms' orbitals, made orthogonal by Löwdin's method, and our own script averages over energy, so counts and shares are approximate.", "A shell's centre is the mean energy of the middle 80% of its filled states, over all its element's atoms, and its marks are the means around their 10% and 90% points. Its count includes its share of the bonds, so a formally empty shell has one too.", "What a shell has below the lowest energy that is counted, as in the 2s bands of N, O and F, is left out, so its count can be short.", "Energies are from the Fermi level, and states are counted down to −12 eV, or −17 for Sb 5s. A shell may have gaps between its marks, so its centre is a mean and needn't be a level. Weight in a distant band can pull a mark far out, and the centre too.", "Densities of states are of both spins, and are converged to about 5%, except beside narrow peaks and in dips. Those at the Fermi level are averaged over about 0.1 eV, so beside a steep edge they take in its tail.", "The rest of the states lies in shells that aren't named, such as most elements' outer s, or in no orbital, as between the atoms. Most metals' empty p shells aren't projected on, so their neighbours' counts and shares take in part of that weight.", "The empty d shell of Ca is projected on for the shares, and not for the counts.", "The d shell of Ca is wide enough to take in part of the neighbours' states, so its weight at the Fermi level can be too high.", "These states are calculated without spin–orbit coupling, which would split Sb 5p."], "values": {"filled_shells": {"Sb 5s": {"electrons_per_atom": 1.8, "centre_eV": -7.99, "lower_mark_eV": -8.3, "upper_mark_eV": -7.4}, "Sb 5p": {"electrons_per_atom": 4.8, "centre_eV": -1.0, "lower_mark_eV": -2.2, "upper_mark_eV": -0.3}, "N 2p": {"electrons_per_atom": 4.8, "centre_eV": -1.18, "lower_mark_eV": -2.2, "upper_mark_eV": -0.5}}, "states_at_the_fermi_level_per_eV_per_atom": 0.41, "mean_states_per_eV_per_atom_in_ranges_from_the_fermi_level": {"−1.5 to 0 eV": 1.11, "−0.3 to 0 eV": 0.65, "0 to 0.3 eV": 0.3, "0 to 1.5 eV": 0.095}, "shares_at_the_fermi_level_percent": {"Sb 5p": 57, "Ca 3d": 20, "N 2p": 20, "the rest": 2}, "states_at_the_fermi_level_per_eV_per_atom_of_its_element": {"Ca 3d": 0.14, "Sb 5s": 0.004, "Sb 5p": 0.82, "N 2p": 0.56}}, "structure": {"cell": {"a": 4.756, "c": 15.949}, "sites": [["Ca", "4c", 0, 0.5, 0], ["Ca", "4e", 0, 0, 0.1583], ["Sb", "4e", 0, 0, 0.3591], ["N", "2a", 0, 0, 0]], "relaxed_in": "r²SCAN+rVV10", "starting_structure": "a calculated one from the Alexandria database"}, "ground_state": {"method": "r²SCAN+rVV10", "program": "our DFT code", "energy_above_hull_meV_per_atom": 58, "magnetic_order": "none"}, "notes_on_the_results": {"notes": ["Within 1.5 eV of the Fermi level the density of states, per eV and atom and averaged over about 0.1 eV, is highest (2.26) at −0.75 eV. It stays above half of that from −0.93 to −0.28 eV. Within 1.5 eV of the Fermi level it is lowest (0.000) at +1.35 eV."]}, "run_times": {"this_property": ["Our DFT code, r²SCAN+rVV10 single point with density of states, 2 runs (7 atoms, 8×8×8 k-mesh, 15×15×15 k-mesh for the density of states): 17 to 19 s each on 16 vCPUs (AMD EPYC).", "Of these, the runs added for the analysis of the shells (methods run: r²SCAN+rVV10) used 4.5 vCPU-minutes.", "Of these, the runs added for the analysis of the Fermi level (methods run: r²SCAN+rVV10) used 5.1 vCPU-minutes.", "A calculation may also rest on runs that weren't added for it."]}}